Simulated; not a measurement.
{"formula": "Hf2VGa2", "space_group": "P4/mbm", "property": "magnetic ground state among collinear orders", "method": {"name": "r²SCAN", "program": "dft", "known_error": "On metals of V to Ni other than oxides and halides in our tests, it told rightly whether a magnet has a net moment or is an antiferromagnet in 82 of 96, made strong magnets' net moments 14% too large on average, and gave moments to 13 of 22 that have no magnetic order. Its competing phases and elements may have used any of our builds. Put on one zero, their energies agreed within 0.13 meV per atom in nine of ten, but about one magnetic run in fifty ended in another state."}, "notes": ["The moments are spins alone, and a site's is that within a sphere whose radius is about 0.4 of its atom's shortest bond.", "The values with spin–orbit coupling rest on a further run, with no atom moved and the spins started along c. All the others leave it out.", "Plain r²SCAN's moments in the antiferromagnetic metals that we tested were about right where the measured ones are large, but 1 to 2 μB too high where those are about 2 μB or less. Plain r²SCAN also gives moments, small or large, to many metals that have no magnetic order."], "caution": "Some of these results are doubtful; see the notes after them.", "structure": {"cell": {"a": 6.893, "c": 3.754}, "sites": [["Hf", "4g", 0.1754, 0.6754, 0], ["V", "2b", 0, 0, 0.5], ["Ga", "4h", 0.3729, 0.8729, 0.5]], "relaxed_in": "r²SCAN", "starting_structure": "a calculated one from the Alexandria database"}, "values": {"magnetic_order": "antiferromagnetic", "kind_of_order_is_decided_in_this_method": true, "net_moment_μB_per_formula_unit": 0.0, "site_moments_μB": {"V": [2.17, -2.17], "Ga": [0.04, -0.04]}, "with_spin_orbit": {"sizes_of_spin_moments_μB": {"V": 2.17}}, "without_it_on_the_same_k_points": {"sizes_of_spin_moments_μB": {"V": 2.17}}, "list_of_orders": [{"order": "the ground state's order (spins opposed in all of the V–V pairs at 3.79 Å, none at 4.86 Å and none at 6.87 Å)", "energy_meV_per_magnetic_atom": -136}, {"order": "spins opposed in all of the V–V pairs at 3.79 Å, all at 4.86 Å and none at 6.87 Å", "energy_meV_per_magnetic_atom": -119}, {"order": "spins opposed in all of the V–V pairs at 3.79 Å, half at 4.86 Å and half at 6.87 Å", "energy_meV_per_magnetic_atom": -118}, {"order": "spins opposed in all of the V–V pairs at 3.79 Å, half at 4.86 Å and all at 6.87 Å", "energy_meV_per_magnetic_atom": -101}, {"order": "parallel spins", "energy_meV_per_magnetic_atom": 0}]}, "ground_state": {"method": "r²SCAN", "program": "dft", "energy_above_hull_meV_per_atom": 12}, "notes_on_the_results": {"notes": ["By their coarse meshes of k-points, the list's energies can be several meV off.", "Spins are opposed in all of the V–V pairs at 3.75 Å and in none at 4.87 Å. The spins form alternating (001) layers, 3.8 Å apart.", "This is the lowest state found from nine collinear starts. The list's distances and energies, per V, are from rougher runs with fewer k-points, on the structure relaxed from parallel spins. With the two compared states relaxed and with the full k-points, this state lies 142 meV per V below parallel spins. The list leaves out further states, from −32 up."]}}